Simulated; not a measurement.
{"formula": "CuAlS2", "space_group": "I-42d", "property": "the elastic constants, and the bulk, shear and Young's moduli", "method": {"name": "small strains, starting from the crystal as relaxed in rev-vdW-DF2", "program": "VASP 6.6.1", "run_in": "rev-vdW-DF2", "as_run": ["VASP strained the relaxed crystal, in rev-vdW-DF2."], "in_general": "The cell is strained slightly along each independent direction, its atoms are relaxed, and the elastic constants are read from the stresses, in the ground state's own method and magnetic order. The moduli are Hill's means for a dense polycrystal at 0 K. They say how a perfect crystal gives at first, and nothing of when it yields or breaks. Our DFT code, VASP or ABINIT gives the forces and stresses, and our own scripts fit the constants to them. Outside our DFT code they also relax the atoms, and they correct VASP's stress for its cutoff."}, "notes": ["VASP strained the relaxed crystal, in rev-vdW-DF2."], "values": {"bulk_modulus_in_GPa": 84, "shear_modulus_in_GPa": 35, "Young's_modulus_in_GPa": 91}, "structure": {"cell": {"a": 5.311, "c": 10.514}, "sites": [["Cu", "4a", 0, 0, 0], ["Al", "4b", 0, 0, 0.5], ["S", "8d", 0.256, 0.25, 0.125]], "relaxed_in": "rev-vdW-DF2", "starting_structure": "a measured one from the Crystallography Open Database"}, "notes_on_the_results": {"notes": ["Elastic constants in GPa (atoms relaxed under strains of about 1%, x along a and y in the plane of a and b): C₁₁ = 111, C₁₂ = 67.3, C₁₃ = 70.6, C₃₃ = 115, C₄₄ = 47.9, C₆₆ = 47.2.", "A polycrystal, by Hill's mean: bulk modulus 83.8 GPa, shear modulus 34.6 GPa, Young's modulus 91.3 GPa, Poisson's ratio 0.32."]}, "run_times": {"this_calculation": ["The learned potential PET-OMat, finite-difference Hessian to precondition DFT's relaxation, 4 runs (8 atoms): 10 to 11 s each on 4 vCPUs (AMD EPYC), summing to 41 s.", "VASP, rev-vdW-DF2 relaxation in a fixed cell for the elastic constants, 4 runs (8 atoms, 147 k-points): from 55 s to 1.7 min (both of those: 2 steps) on 16 vCPUs, summing to 5.7 min.", "Together these used 94 vCPU-minutes."]}}